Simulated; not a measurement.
{"formula": "Sr2ZnAsN", "space_group": "P2_1/m", "property": "spin–orbit splittings at the band edges", "method": {"name": "r²SCAN with spin–orbit coupling", "program": "dft", "known_error": "In our tests on 11 semiconductors with no atom heavier than tellurium, r²SCAN's split-off energies were typically 5% under the measured ones (in Carrier and Wei, arXiv:cond-mat/0403409), while its gaps are usually too narrow, and its spin splittings have had only one test against measurement (Sakano et al., arXiv:1205.3005)."}, "notes": ["The bands, and so the gap, were made self-consistent with spin–orbit coupling, with no atom moved.", "The crystal has an inversion, which with time reversal keeps every level twofold, so no band's spins are split.", "Coordinates of k are in the reciprocal axes of the conventional cell."], "values": {"r²SCAN_gap_without_the_coupling_eV": 1.09, "r²SCAN_gap_with_the_coupling_eV": 1.09, "valence_top_at": "Γ", "conduction_bottom_at": "near k = (0.33, 0.5, −0.27)", "valence_spin_splitting_meV": 0, "valence_spin_splitting_coefficient_α_eV_Å": 0, "conduction_spin_splitting_meV": 0, "conduction_spin_splitting_coefficient_α_eV_Å": 0}, "structure": {"cell": {"a": 6.885, "b": 4.024, "c": 8.589, "beta": 108.11}, "sites": [["Sr", "2e", 0.1851, 0.25, 0.3767], ["Sr", "2e", 0.2015, 0.25, 0.9665], ["Zn", "2e", 0.5355, 0.25, 0.751], ["As", "2e", 0.6789, 0.25, 0.3008], ["N", "2e", 0.8265, 0.25, 0.8278]], "relaxed_in": "r²SCAN", "starting_structure": "a calculated one from the Alexandria database"}, "ground_state": {"method": "r²SCAN", "program": "dft", "energy_above_hull_meV_per_atom": 0, "magnetic_order": "none"}, "notes_on_the_results": {"notes": ["Without the coupling, neither edge is a threefold level that lies clear of the other bands, so no split-off energy is given.", "The remaining notes are on the crystal's structure and ground state.", "At its size, the gap in r²SCAN is typically 20 to 40% too narrow, by our tests, and can be under half the real one."]}, "run_times": {"this_property": ["r²SCAN+SOC single point with band energies (10 atoms, 48 k-points, with a search for the band edges over many further k-points): 12 s on 16 vCPUs (AMD EPYC)."]}}